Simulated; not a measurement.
{"formula": "Ti4TaC4", "space_group": "I4/m", "property": "electric field gradients and quadrupole couplings", "method": {"name": "r²SCAN", "program": "dft", "known_error": "In our tests on 74 crystals, 83 quadrupole couplings of various elements lay typically 10% from the measured ones, and within 25% four times in five, though small ones can be far off."}, "notes": ["The gradients are for atoms at rest. Vzz is the tensor's principal value of largest size. A coupling is the size of eQVzz/h, for the isotope's tabulated quadrupole moment Q (Stone, IAEA, INDC(NDS)-0833, 2021).", "Spin–orbit coupling is left out, which can move the gradients at and beside Ta. In our tests it moved some heavy elements' by next to nothing, and Bi's in Bi₂Se₃ by over half."], "caution": "Some of these results are doubtful; see the notes after them.", "values": {"sites": {"Ti": {"Vzz_1e21_V_per_m2": 2.44, "asymmetry": 0.38, "Vzz_axis": "at right angles to c (towards a neighbouring C)", "isotope": "49Ti", "quadrupole_coupling_size_MHz": 14.6, "highest_NQR_line_MHz": 3.08}, "Ta": {"Vzz_1e21_V_per_m2": 63.4, "asymmetry": 0.0, "isotope": "181Ta", "quadrupole_coupling_size_MHz": 4860, "highest_NQR_line_MHz": 1041}, "C": {"Vzz_1e21_V_per_m2": -0.56, "asymmetry": 0.13}}}, "structure": {"cell": {"a": 6.916, "c": 4.305}, "sites": [["Ti", "8h", 0.1852, 0.3892, 0], ["Ta", "2a", 0, 0, 0], ["C", "8h", 0.0985, 0.7017, 0]], "relaxed_in": "r²SCAN", "starting_structure": "a calculated one from the Alexandria database"}, "ground_state": {"method": "r²SCAN", "program": "dft", "energy_above_hull_meV_per_atom": 55, "magnetic_order": "none"}, "notes_on_the_results": {"notes": ["At Ta and C, a coarser mesh of k-points may change the gradient by up to a quarter, or by 0.04 × 10²¹ V/m² where it is small."]}, "run_times": {"this_property": ["r²SCAN single point with electric field gradients, 2 runs (9 atoms): 8 s (2,048 k-points) and 14 s (4,000 k-points) on 16 vCPUs (AMD EPYC)."]}}